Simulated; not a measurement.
{"formula": "Co2PaReO8", "space_group": "Cmmm", "property": "magnetic ground state among collinear orders", "method": {"name": "r²SCAN+U (U = 2.3 eV on Co)", "program": "dft", "known_error": "On oxides and halides with a U in our tests, it told rightly whether a magnet has a net moment or is an antiferromagnet in 158 of 184, missed measured ordered moments by 0.3 μB on average, and gave an order to 10 of 11 that really have none."}, "notes": ["The moments are spins alone, and a site's is that within a sphere whose radius is about 0.4 of its atom's shortest bond.", "The values with spin–orbit coupling rest on a further run, with no atom moved and the spins started along c. All the others leave it out.", "Few compounds of Pa have been made, so a missing competing phase is likelier than usual.", "In our tests on oxides, the gap in r²SCAN with a U missed measured ones by 0.5 eV on average, and was about as often too wide as too narrow.", "With spin–orbit coupling a gap in r²SCAN+U is usually too narrow, so it needn't be nearer the real one than the gap without."], "caution": "Some of these results are doubtful; see the notes after them.", "values": {"magnetic_order": "antiferromagnetic", "kind_of_order_is_decided_in_this_method": true, "net_moment_μB_per_formula_unit": 0.0, "site_moments_μB": {"Co": [2.59, -2.59]}, "with_spin_orbit": {"sizes_of_spin_moments_μB": {"Co": 2.59}}, "without_it_on_the_same_k_points": {"sizes_of_spin_moments_μB": {"Co": 2.59}}, "list_of_orders": [{"order": "the ground state's order (spins opposed in all of the Co–Co pairs at 3.12 Å, all at 3.44 Å and none at 4.65 Å)", "energy_meV_per_magnetic_atom": -13.7}, {"order": "spins opposed in none of the Co–Co pairs at 3.12 Å, all at 3.44 Å and half at 4.65 Å", "energy_meV_per_magnetic_atom": -13.5}, {"order": "spins opposed in all of the Co–Co pairs at 3.12 Å, none at 3.44 Å and none at 4.65 Å", "energy_meV_per_magnetic_atom": -13.2}, {"order": "spins opposed in none of the Co–Co pairs at 3.12 Å, none at 3.44 Å and half at 4.65 Å", "energy_meV_per_magnetic_atom": -12.9}, {"order": "parallel spins", "energy_meV_per_magnetic_atom": 0}]}, "structure": {"cell": {"a": 6.523, "b": 6.635, "c": 6.563}, "sites": [["Co", "4k", 0, 0, 0.2621], ["Pa", "2b", 0.5, 0, 0], ["Re", "2c", 0.5, 0, 0.5], ["O", "4g", 0.1936, 0, 0], ["O", "4h", 0.2175, 0, 0.5], ["O", "8n", 0, 0.3072, 0.2871]], "relaxed_in": "r²SCAN+U (U = 2.3 eV on Co)", "starting_structure": "a calculated one from the Alexandria database"}, "ground_state": {"method": "r²SCAN+U", "program": "dft", "energy_above_hull_meV_per_atom": 48}, "notes_on_the_results": {"notes": ["By their coarse meshes of k-points, the list's energies can be several meV off.", "Spins are opposed in all of the Co–Co pairs at 3.12 Å and in all at 3.44 Å. The spins form alternating (001) layers, 3.1 to 3.4 Å apart.", "This is the lowest state found from 13 collinear starts. The list's distances and energies, per Co, are from rougher runs with fewer k-points, on the structure relaxed from parallel spins. With the full k-points, and relaxed only where that promised a gain, this state lies 13.6 meV per Co below parallel spins. Relaxing this order promised next to no gain, so its structure is the one to which the parallel start relaxed. The list leaves out further states, from −12.1 up.", "The electrons with a U may settle in several states, and this is the lowest that a search found in this cell."]}}